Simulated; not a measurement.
{"case": "N in place of Si at the interface of SiO₂ on Si(001), model with a dimer", "method": "The results below are calculated by density functional theory, and not measured. Each follows the name of its functional. The learned potential PET-MAD relaxed 276 starting structures. From its lowest, undistorted sites and displacements of the best, r²SCAN in our DFT code (PAW, 500 eV, Gaussian smearing of 0.1 eV) relaxed 44 to 0.02 eV/Å on a shifted 3×3 k-mesh, and gave the listed sites' values on 6×6. The slab has a dipole correction. Its two ends are held, at the distance that PET-MAD's relaxation or else the clean cell gave, unless r²SCAN's stress across it was over 0.3 GPa and so reset that. HSE06, also in our DFT code, ran on the whole cell at r²SCAN's structures. Its value is its difference from r²SCAN on 3×3, added to r²SCAN's. Taking that on 2×2 instead moves the energies and shifts that are given by up to 0.08 eV. For the lower density, only each region's lowest site, and any undistorted rival of a distorted one, were relaxed again by r²SCAN in a wider cell, with spin where they had it and values on 3×3. The meshes leave a change of under about 0.03 eV between the densities unresolved. A site has spin only where a moment is given, but HSE06 also allows it on the others that have no wide gap. Nothing has spin–orbit coupling.", "check_against_measurements": "This method failed its check against measurements: at Si/SiO₂, r²SCAN missed six segregation energies from silicon's interior by 0.46 eV (root mean square), binding all five donors and acceptors 0.4 to 0.5 eV too weakly, and HSE06 did no better. Four energies that involve the oxide's interior put the dopant 2.5 to 4.6 eV too high there, and five potential steps missed measured changes in the band offset, mostly at unknown densities of dopant, by 1.06 eV, against 0.64 eV for guessing no change. No measurement tested the offsets themselves, which site is lowest, or any interface but SiO₂ on Si and on SiC.", "numerical_checks": "In 13 cases at insulators, r²SCAN single points in VASP came within 0.06 eV of our DFT code's for one segregation energy each and any shift, and a finer k-mesh moved those by up to 0.03 eV. A longer search found one lower site for that energy, of N by 0.18 eV, and a form of Se in Si that only a dense sheet can take.", "limits": "This is one ordered interface at 0 K, with one dopant atom in each cell. It has no steps, dislocations, vacancies, clusters or second phases, which can dominate a real sample, and nothing tests whether so much of the dopant would dissolve.", "interface": "Calculated figures here are r²SCAN's, unless another method is named. The slab has 29 Å of Si(001), at r²SCAN's lattice constant (a = 5.444 Å), under 14 Å of SiO₂. The oxide is one small network of SiO₄ tetrahedra, of about 2.2 g/cm³ on average, which stands in for the glass but repeats with the cell. The middle of its widest cage is about 2.9 Å from the nearest atom. No bond dangles, and hydrogen closes both outer faces. The cell has four Si atoms that bond both to O and to the semiconductor, with which they are counted. They lie in one plane, and of them two have one O neighbour and two have two O neighbours. One O atom bridges two of them. Two of them form a dimer. It is from 288 networks that were annealed by switching bonds under a model of springs. Of the denser ones with this bonding, the learned potential PET-MAD picked and annealed four of low energy, and r²SCAN's energies chose among those. A real interface has many local structures, and this is only one. It was relaxed in r²SCAN with its top free, and its outer atoms at both ends are held from then on. Two dozen coolings of 3 ps with PET-MAD, which began at 700 to 1900 K, all returned to it.", "definitions": "The segregation energy is that of the cell with N on the lowest site found at the interface, less that with it on the lowest found in one side's interior, both in place of Si. It is negative where the dopant prefers the interface, which reaches from about 3.9 Å under the boundary to 4.0 Å over it. The boundary is the height at which Si, below, meets SiO₂. The energies in sites count from that lowest site at the interface. Every cell is neutral and has one dopant, so in an interior too the dopants form a sheet. Its carriers can pass to the other side, 1 to 2 nm away, so that reference isn't a bulk crystal's at a set Fermi level. The shift, or potential step, is the rise that the dopant gives to the bands of SiO₂ against those of Si, from the electrostatic potential at each side's deep atoms. N was also tried in place of O or as an interstitial, with DFT only where the potential put that near the lowest. Sites that replace different atoms are compared at the chemical potentials that the crystals Si and SiO₂ set, which is the oxygen-poor limit, with silica or germania in the quartz form.", "warnings": ["Some of these results are doubtful; see the notes after them."], "dopant_density_in_1e14_per_cm2": 1.69, "segregation_energy_eV": {"from the interior of Si": {"r2SCAN": -1.11, "HSE06": -1.11}, "from the interior of SiO₂": {"r2SCAN": null, "HSE06": null}}, "potential_step_eV": {"r2SCAN": -0.05, "HSE06": -0.04}, "lowest_site_at_the_interface": {"relaxed_in": "r2SCAN", "place": "the second atomic layer of Si", "sort": "in place of Si", "height_over_the_boundary_A": -1.6, "neighbours": "3 Si at 1.80 to 1.83 Å", "replaces_atom": 5, "moved_off_that_site_A": 0.6, "moment_muB": {"r2SCAN": 1.0}}, "partition_energy_eV": {"inside SiO₂ less inside Si": {"r2SCAN": null, "HSE06": null}}, "at_a_lower_density_in_r2SCAN": {"dopant_density_in_1e14_per_cm2": 0.84, "segregation_energy_eV": {"from the interior of Si": -1.28, "from the interior of SiO₂": null}, "potential_step_eV": -0.03, "neighbours_at_the_interface": "3 Si at 1.77 to 1.83 Å"}, "over_all_sorts_of_site_in_r2SCAN": {"lowest_sort": {"at the interface": "as an interstitial", "inside Si": "as an interstitial"}, "segregation_energy_eV": {"from the interior of Si": -1.6}, "potential_step_eV": 0.36}, "sites": [{"relaxed_in": "r2SCAN", "place": "the interior of Si", "sort": "as an interstitial", "height_over_the_boundary_A": -13.4, "neighbours": "2 Si at 1.63 Å", "counts_as_the_interface": false, "energy_eV": {"r2SCAN": 1.08}}, {"relaxed_in": "r2SCAN", "place": "the interior of Si", "sort": "as an interstitial", "height_over_the_boundary_A": -12.8, "neighbours": "3 Si at 1.72 to 1.76 Å", "largest_move_of_another_atom_A": 0.7, "moment_muB": {"r2SCAN": 1.0}, "counts_as_the_interface": false, "energy_eV": {"r2SCAN": 0.93}}, {"relaxed_in": "r2SCAN", "place": "the interior of Si", "sort": "in place of Si", "height_over_the_boundary_A": -12.8, "neighbours": "4 Si at 2.02 to 2.03 Å", "replaces_atom": 37, "counts_as_the_interface": false, "energy_eV": {"r2SCAN": 1.14}}, {"relaxed_in": "r2SCAN", "place": "the interior of Si", "sort": "in place of Si", "height_over_the_boundary_A": -12.5, "neighbours": "3 Si at 1.82 to 1.86 Å", "replaces_atom": 37, "moved_off_that_site_A": 0.6, "moment_muB": {"r2SCAN": 1.0}, "counts_as_the_interface": false, "energy_eV": {"r2SCAN": 1.11, "HSE06": 1.11}}, {"relaxed_in": "r2SCAN", "place": "the sixth atomic layer of Si", "sort": "in place of Si", "height_over_the_boundary_A": -7.4, "neighbours": "4 Si at 2.00 to 2.06 Å", "replaces_atom": 24, "counts_as_the_interface": false, "energy_eV": {"r2SCAN": 1.08}}, {"relaxed_in": "r2SCAN", "place": "the third atomic layer of Si", "sort": "in place of Si", "height_over_the_boundary_A": -3.4, "neighbours": "4 Si at 1.95 to 2.04 Å", "replaces_atom": 11, "counts_as_the_interface": true, "energy_eV": {"r2SCAN": 0.75}, "potential_step_eV": {"r2SCAN": 0.06}}, {"relaxed_in": "r2SCAN", "place": "the second atomic layer of Si", "sort": "in place of Si", "height_over_the_boundary_A": -2.0, "neighbours": "4 Si at 1.90 to 2.05 Å", "replaces_atom": 5, "counts_as_the_interface": true, "energy_eV": {"r2SCAN": 0.31}, "potential_step_eV": {"r2SCAN": -0.05}}, {"relaxed_in": "r2SCAN", "place": "the second atomic layer of Si", "sort": "in place of Si", "height_over_the_boundary_A": -1.7, "neighbours": "3 Si at 1.81 to 1.84 Å", "replaces_atom": 5, "moved_off_that_site_A": 0.4, "moment_muB": {"r2SCAN": 1.0}, "counts_as_the_interface": true, "energy_eV": {"r2SCAN": 0.15, "HSE06": 0.16}, "potential_step_eV": {"r2SCAN": -0.08, "HSE06": -0.07}}, {"relaxed_in": "r2SCAN", "place": "the second atomic layer of Si", "sort": "in place of Si", "height_over_the_boundary_A": -1.6, "neighbours": "3 Si at 1.82 to 1.83 Å", "replaces_atom": 7, "moved_off_that_site_A": 0.6, "moment_muB": {"r2SCAN": 1.0}, "counts_as_the_interface": true, "energy_eV": {"r2SCAN": 0.19}, "potential_step_eV": {"r2SCAN": -0.07}}, {"relaxed_in": "r2SCAN", "place": "the second atomic layer of Si", "sort": "in place of Si", "height_over_the_boundary_A": -1.6, "neighbours": "3 Si at 1.80 to 1.83 Å", "replaces_atom": 5, "moved_off_that_site_A": 0.6, "moment_muB": {"r2SCAN": 1.0}, "counts_as_the_interface": true, "energy_eV": {"r2SCAN": 0.0, "HSE06": 0.0}, "potential_step_eV": {"r2SCAN": -0.05, "HSE06": -0.04}}, {"relaxed_in": "r2SCAN", "place": "the first atomic layer of Si", "sort": "in place of Si", "height_over_the_boundary_A": -1.2, "neighbours": "3 Si at 1.80 to 1.87 Å", "replaces_atom": 1, "moved_off_that_site_A": 0.8, "largest_move_of_another_atom_A": 1.0, "moment_muB": {"r2SCAN": 1.0}, "counts_as_the_interface": true, "energy_eV": {"r2SCAN": 1.64}, "potential_step_eV": {"r2SCAN": 0.17}}, {"relaxed_in": "r2SCAN", "place": "the interface", "sort": "as an interstitial", "height_over_the_boundary_A": -0.6, "neighbours": "2 Si at 1.62 to 1.63 Å", "counts_as_the_interface": true, "energy_eV": {"r2SCAN": -0.67, "HSE06": -0.53}, "potential_step_eV": {"r2SCAN": 0.36, "HSE06": 0.34}}, {"relaxed_in": "r2SCAN", "place": "the interface", "sort": "in place of O", "height_over_the_boundary_A": -0.2, "neighbours": "2 Si at 1.63 to 1.64 Å", "replaces_atom": 137, "moment_muB": {"r2SCAN": 0.4}, "counts_as_the_interface": true, "energy_eV": {"r2SCAN": -0.65}, "potential_step_eV": {"r2SCAN": 0.52}}, {"relaxed_in": "r2SCAN", "place": "the interior of SiO₂", "sort": "in place of Si", "height_over_the_boundary_A": 6.6, "neighbours": "3 O at 1.37 to 1.44 Å", "replaces_atom": 104, "moment_muB": {"r2SCAN": 1.0}, "counts_as_the_interface": false, "energy_eV": {"r2SCAN": 12.6}, "raises_the_upper_ends_levels_against_the_lowers_by_eV": {"r2SCAN": -0.38}}, {"relaxed_in": "r2SCAN", "place": "the interior of SiO₂", "sort": "in place of O", "height_over_the_boundary_A": 6.7, "neighbours": "2 Si at 1.71 Å", "replaces_atom": 130, "moment_muB": {"r2SCAN": 0.9}, "counts_as_the_interface": false, "energy_eV": {"r2SCAN": 0.33}, "raises_the_upper_ends_levels_against_the_lowers_by_eV": {"r2SCAN": 0.38}}, {"relaxed_in": "r2SCAN", "place": "the interior of SiO₂", "sort": "in place of O", "height_over_the_boundary_A": 7.6, "neighbours": "2 Si at 1.68 to 1.69 Å", "replaces_atom": 139, "moment_muB": {"r2SCAN": 0.9}, "counts_as_the_interface": false, "energy_eV": {"r2SCAN": 0.29}, "raises_the_upper_ends_levels_against_the_lowers_by_eV": {"r2SCAN": 0.58}}, {"relaxed_in": "r2SCAN", "place": "the interior of SiO₂", "sort": "in place of Si", "height_over_the_boundary_A": 7.9, "neighbours": "3 O at 1.29 to 1.36 Å", "replaces_atom": 108, "moved_off_that_site_A": 0.9, "largest_move_of_another_atom_A": 0.8, "moment_muB": {"r2SCAN": 0.9}, "counts_as_the_interface": false, "energy_eV": {"r2SCAN": 12.54, "HSE06": 12.25}}], "change_in_an_electrons_potential_energy": {"about": "In r²SCAN, with the dopant on that lowest site: the median over the other atoms in slices of 4 Å, against the deep atoms of Si.", "height_over_the_boundary_A": [-29, -26, -22, -18, -14, -10, -6, -2, 2, 6, 10, 13], "eV": [0.0, 0.0, 0.0, 0.0, 0.0, 0.0, 0.02, 0.06, -0.08, -0.04, -0.05, -0.05]}, "why_null": ["For r²SCAN's segregation energy from SiO₂, HSE06's segregation energy from SiO₂, r²SCAN's partition energy, HSE06's partition energy and the lower density's energy from SiO₂: such values for the interior of SiO₂ missed measurements by 2.5 eV or more, so the calculated energies in the oxide are given only in sites."], "structures": {"about": "Cartesian positions in Å, both relaxed in r²SCAN. The doped one has the lowest site at the interface, and began from PET-MAD's relaxed structure. Atoms count from 1.", "cell": [[7.6995, 0.0, 0.0], [0.0, 7.6995, 0.0], [0.0, 0.0, 58.105]], "boundary_z": 36.54, "held_atoms": [81, 82, 83, 84, 85, 86, 87, 88, 89, 90, 91, 92, 93, 94, 95, 96, 98, 99, 109, 112, 116, 117, 118, 119, 120, 128, 148, 150, 154, 157], "clean": ["Si 3.830 1.263 35.809", "Si 3.922 6.500 35.862", "Si 7.615 1.590 35.903", "Si 0.097 6.150 36.073", "Si 5.727 1.867 34.569", "Si 5.851 5.806 34.713", "Si 1.895 1.874 34.628", "Si 1.983 5.842 34.683", "Si 5.769 3.874 33.346", "Si 5.833 7.651 33.209", "Si 1.900 7.689 33.209", "Si 1.948 3.868 33.367", "Si 3.854 3.864 31.965", "Si 3.865 7.675 31.903", "Si 0.016 7.686 31.830", "Si 0.014 3.861 31.989", "Si 3.871 1.935 30.589", "Si 3.849 5.754 30.554", "Si 0.018 1.961 30.566", "Si 0.008 5.734 30.543", "Si 5.786 1.942 29.212", "Si 5.777 5.752 29.196", "Si 1.948 1.938 29.214", "Si 1.933 5.751 29.187", "Si 5.779 3.843 27.824", "Si 5.786 0.001 27.861", "Si 1.934 0.001 27.857", "Si 1.942 3.838 27.823", "Si 3.860 3.843 26.462", "Si 3.860 0.000 26.494", "Si 0.009 0.000 26.492", "Si 0.010 3.842 26.474", "Si 3.859 1.914 25.115", "Si 3.860 5.779 25.120", "Si 0.007 1.916 25.118", "Si 0.010 5.775 25.125", "Si 5.783 1.917 23.755", "Si 5.785 5.775 23.761", "Si 1.932 1.917 23.757", "Si 1.933 5.776 23.761", "Si 5.782 3.848 22.401", "Si 5.784 7.695 22.393", "Si 1.931 7.696 22.394", "Si 1.932 3.848 22.402", "Si 3.857 3.848 21.040", "Si 3.857 7.696 21.035", "Si 0.007 7.696 21.033", "Si 0.007 3.848 21.040", "Si 3.856 1.923 19.677", "Si 3.856 5.771 19.675", "Si 0.006 1.924 19.676", "Si 0.006 5.770 19.675", "Si 5.780 1.924 18.315", "Si 5.780 5.772 18.315", "Si 1.931 1.924 18.315", "Si 1.931 5.772 18.314", "Si 5.779 3.848 16.953", "Si 5.779 7.698 16.955", "Si 1.930 7.698 16.955", "Si 1.930 3.848 16.953", "Si 3.854 3.848 15.593", "Si 3.854 7.698 15.594", "Si 0.004 7.698 15.594", "Si 0.004 3.848 15.593", "Si 3.853 1.923 14.232", "Si 3.853 5.774 14.233", "Si 0.003 1.923 14.233", "Si 0.003 5.774 14.233", "Si 5.778 1.924 12.872", "Si 5.778 5.774 12.872", "Si 1.928 1.924 12.872", "Si 1.928 5.774 12.872", "Si 5.777 3.849 11.512", "Si 5.777 7.699 11.512", "Si 1.927 7.699 11.512", "Si 1.927 3.849 11.512", "Si 3.851 3.850 10.153", "Si 3.851 7.699 10.153", "Si 0.002 7.699 10.153", "Si 0.002 3.850 10.153", "Si 3.850 1.925 8.796", "Si 3.850 5.775 8.796", "Si 0.000 1.925 8.796", "Si 0.000 5.775 8.796", "Si 5.775 1.925 7.435", "Si 5.775 5.775 7.435", "Si 1.925 1.925 7.435", "Si 1.925 5.775 7.435", "H 5.775 0.771 6.500", "H 5.775 3.079 6.500", "H 5.775 6.929 6.500", "H 5.775 4.621 6.500", "H 1.925 3.079 6.500", "H 1.925 0.771 6.500", "H 1.925 4.621 6.500", "H 1.925 6.929 6.500", "Si 1.109 3.950 45.165", "Si 5.437 2.076 50.558", "Si 6.949 4.697 50.034", "Si 6.083 6.039 40.873", "Si 1.454 1.525 43.105", "Si 0.910 3.079 47.998", "Si 0.794 5.236 39.064", "Si 4.507 4.910 42.997", "Si 0.337 2.248 38.774", "Si 6.511 1.343 41.305", "Si 6.026 1.675 47.496", "Si 2.618 6.668 44.415", "Si 4.145 6.074 49.707", "Si 3.233 1.539 38.738", "Si 3.758 6.263 38.941", "Si 2.687 3.305 50.398", "Si 4.495 6.831 46.813", "Si 5.667 4.126 45.659", "Si 3.756 2.657 41.415", "H 1.689 3.427 51.462", "H 5.934 0.977 51.385", "H 3.866 7.063 50.750", "H 0.195 5.395 50.906", "O 5.722 5.689 49.702", "O 1.626 0.108 43.859", "O 2.267 5.815 39.336", "O 0.057 1.557 42.300", "O 5.256 5.469 46.432", "O 1.645 3.619 46.664", "O 5.381 2.872 46.626", "O 0.824 3.659 39.358", "O 6.391 3.371 50.792", "O 7.639 1.843 47.582", "O 3.809 6.324 43.363", "O 2.680 1.639 42.053", "O 7.213 4.153 45.229", "O 4.766 4.022 44.323", "O 5.286 2.279 41.771", "O 5.909 5.144 42.211", "O 3.597 2.680 39.808", "O 7.659 0.040 36.420", "O 3.922 0.153 39.166", "O 1.478 2.738 44.167", "O 6.929 1.640 39.766", "O 3.807 1.986 37.297", "O 3.997 5.891 37.389", "O 3.793 6.695 48.260", "O 3.478 4.116 42.036", "O 7.508 5.894 40.150", "O 7.686 4.257 48.649", "O 0.274 5.459 37.543", "O 3.237 4.766 49.974", "O 4.905 5.593 39.848", "O 2.010 2.610 49.087", "O 5.631 0.280 46.811", "O 3.315 7.191 45.774", "O 7.456 2.463 37.278", "O 3.904 2.405 50.969", "O 5.945 7.550 41.372", "O 1.779 5.318 44.667", "O 5.423 1.689 48.990", "O 1.633 1.280 38.684"], "doped": ["Si 4.135 1.112 35.852", "Si 3.942 6.389 35.981", "Si 7.341 1.470 35.913", "Si 0.114 6.106 36.211", "N 5.767 1.290 35.068", "Si 5.883 5.714 34.897", "Si 1.894 1.865 34.822", "Si 1.987 5.820 34.823", "Si 5.827 3.924 33.447", "Si 5.837 7.777 33.699", "Si 1.918 7.714 33.406", "Si 1.967 3.845 33.543", "Si 3.882 3.898 32.173", "Si 3.941 7.779 32.221", "Si -0.040 7.803 32.163", "Si 0.058 3.913 32.157", "Si 3.898 1.979 30.817", "Si 3.900 5.850 30.844", "Si 0.026 2.004 30.787", "Si -0.010 5.856 30.821", "Si 5.802 1.989 29.434", "Si 5.790 5.818 29.442", "Si 1.967 1.981 29.456", "Si 1.951 5.876 29.489", "Si 5.791 3.906 28.074", "Si 5.798 0.052 28.089", "Si 1.954 0.067 28.087", "Si 1.954 3.932 28.126", "Si 3.859 3.912 26.731", "Si 3.875 0.055 26.726", "Si 0.025 0.054 26.731", "Si 0.034 3.909 26.743", "Si 3.864 1.983 25.371", "Si 3.869 5.830 25.365", "Si 0.025 1.982 25.377", "Si 0.025 5.827 25.371", "Si 5.795 1.979 24.016", "Si 5.797 5.821 24.010", "Si 1.943 1.971 24.007", "Si 1.944 5.822 24.004", "Si 5.793 3.896 22.647", "Si 5.793 7.748 22.654", "Si 1.941 7.745 22.645", "Si 1.942 3.894 22.646", "Si 3.867 3.888 21.286", "Si 3.868 7.739 21.288", "Si 0.014 7.740 21.286", "Si 0.016 3.888 21.285", "Si 3.865 1.961 19.925", "Si 3.865 5.812 19.926", "Si 0.014 1.962 19.923", "Si 0.013 5.812 19.925", "Si 5.788 1.955 18.562", "Si 5.788 5.805 18.563", "Si 1.939 1.955 18.563", "Si 1.939 5.806 18.564", "Si 5.785 3.878 17.201", "Si 5.785 7.727 17.201", "Si 1.936 7.728 17.202", "Si 1.936 3.878 17.203", "Si 3.859 3.871 15.840", "Si 3.860 7.721 15.840", "Si 0.010 7.721 15.840", "Si 0.011 3.871 15.840", "Si 3.857 1.944 14.478", "Si 3.857 5.794 14.478", "Si 0.008 1.944 14.479", "Si 0.008 5.794 14.478", "Si 5.781 1.938 13.117", "Si 5.782 5.787 13.117", "Si 1.932 1.938 13.117", "Si 1.932 5.787 13.117", "Si 5.779 3.860 11.756", "Si 5.779 7.710 11.757", "Si 1.929 7.710 11.756", "Si 1.929 3.860 11.756", "Si 3.853 3.852 10.396", "Si 3.853 7.702 10.396", "Si 0.003 7.702 10.396", "Si 0.003 3.852 10.396", "Si 3.850 1.925 9.038", "Si 3.850 5.775 9.038", "Si 0.000 1.925 9.038", "Si 0.000 5.775 9.038", "Si 5.775 1.925 7.677", "Si 5.775 5.775 7.677", "Si 1.925 1.925 7.677", "Si 1.925 5.775 7.677", "H 5.775 0.771 6.742", "H 5.775 3.079 6.742", "H 5.775 6.929 6.742", "H 5.775 4.621 6.742", "H 1.925 3.079 6.742", "H 1.925 0.771 6.742", "H 1.925 4.621 6.742", "H 1.925 6.929 6.742", "Si 1.093 3.947 45.153", "Si 5.437 2.076 50.558", "Si 6.949 4.697 50.034", "Si 6.108 6.043 40.998", "Si 1.523 1.553 43.076", "Si 0.908 3.077 47.996", "Si 0.770 5.147 39.200", "Si 4.483 4.879 43.030", "Si 0.273 2.190 38.659", "Si 6.604 1.310 41.254", "Si 6.025 1.670 47.500", "Si 2.588 6.674 44.421", "Si 4.145 6.074 49.707", "Si 3.264 1.524 38.685", "Si 3.701 6.223 39.097", "Si 2.687 3.305 50.398", "Si 4.500 6.825 46.805", "Si 5.650 4.105 45.663", "Si 3.816 2.643 41.354", "H 1.689 3.427 51.462", "H 5.934 0.977 51.385", "H 3.866 7.063 50.750", "H 0.195 5.395 50.906", "O 5.722 5.689 49.702", "O 1.633 0.141 43.855", "O 2.278 5.602 39.510", "O 0.152 1.619 42.223", "O 5.276 5.473 46.413", "O 1.630 3.613 46.653", "O 5.363 2.873 46.654", "O 0.614 3.564 39.412", "O 6.391 3.371 50.792", "O 7.637 1.839 47.583", "O 3.758 6.284 43.364", "O 2.797 1.614 42.071", "O 7.188 4.082 45.201", "O 4.706 3.982 44.357", "O 5.385 2.318 41.577", "O 5.919 5.136 42.322", "O 3.545 2.688 39.757", "O 7.662 -0.003 36.539", "O 3.688 0.119 39.342", "O 1.527 2.776 44.131", "O 7.059 1.353 39.692", "O 4.161 1.777 37.356", "O 3.948 5.886 37.544", "O 3.800 6.684 48.253", "O 3.521 4.083 42.009", "O 7.536 5.864 40.292", "O 7.686 4.255 48.649", "O 0.308 5.438 37.680", "O 3.237 4.766 49.974", "O 4.926 5.644 39.962", "O 2.010 2.610 49.087", "O 5.630 0.279 46.806", "O 3.315 7.182 45.771", "O 7.192 2.415 37.245", "O 3.904 2.405 50.969", "O 6.000 7.552 41.515", "O 1.705 5.356 44.691", "O 5.423 1.689 48.990", "O 1.687 1.462 38.322"]}, "notes_on_the_results": {"warnings": ["At the interface r²SCAN puts N 0.67 eV lower as an interstitial, so the main values aren't those of its lowest site.", "Inside SiO₂, the lowest site is a distorted one only at the higher density, and the lower density's values take an undistorted one.", "Inside Si, r²SCAN puts N 0.19 eV lower as an interstitial, so the main value from there isn't counted from its lowest site.", "In r²SCAN the segregation energy from Si changes by −0.17 eV at the lower density, so the main value isn't a lone dopant's."]}, "run_times": ["r²SCAN relaxation in our DFT code, 75 runs (158 to 316 atoms): 87 to 1,406 s each on 16 vCPUs (AMD EPYC, Intel Xeon).", "search of the dopant's sites with the learned potential PET-MAD (158 atoms): 1,002 s on 16 vCPUs (AMD EPYC).", "r²SCAN single point in our DFT code, 35 runs (2 to 316 atoms): 4 to 346 s each on 16 vCPUs (AMD EPYC).", "r²SCAN single point in our DFT code, 15 runs (158 to 316 atoms): 219 to 840 s each on 32 vCPUs (AMD EPYC).", "HSE06 single point in our DFT code, 8 runs (2 to 159 atoms): 7 to 278 s each on 16 vCPUs (AMD EPYC).", "HSE06 single point in our DFT code, 5 runs (158 to 159 atoms): 294 to 329 s each on 32 vCPUs (AMD EPYC).", "r²SCAN relaxation in our DFT code, 4 runs (316 atoms): 234 to 698 s each on 32 vCPUs (AMD EPYC).", "r²SCAN band edges of a bulk crystal in our DFT code, 2 runs (2 atoms): 4 to 5 s each on 16 vCPUs (AMD EPYC).", "HSE06 band edges of a bulk crystal in our DFT code (2 atoms): 6 s on 16 vCPUs (AMD EPYC)."]}